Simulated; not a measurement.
{"formula": "BaTiRuO6", "space_group": "P312", "property": "band gap and magnetic moments under pressure", "method": {"name": "r²SCAN, from cells of slightly less and more volume with the shape and atoms relaxed, at 0 K", "program": "dft", "known_error": "In our tests of r²SCAN on nine mostly stiff crystals without moments, the gap's dE/d ln V was on average 1.0 eV from the measured one and its dE/dP 7 meV per GPa, though a soft crystal's error per GPa can be many times that, and those tests say nothing of a magnet's slopes."}, "notes": ["The remaining notes are on the crystal's structure and ground state.", "r²SCAN can choose the wrong magnetic order, or give one to a crystal that really has none."], "caution": "Some of these results are doubtful; see the notes after them.", "structure": {"cell": {"a": 5.189, "c": 5.679}, "sites": [["Ba", "1a", 0, 0, 0], ["Ti", "1d", "1/3", "2/3", 0.5], ["Ru", "1f", "2/3", "1/3", 0.5], ["O", "6l", 0.4037, 0.0063, 0.6947]], "relaxed_in": "r²SCAN", "starting_structure": "a calculated one from the Alexandria database"}, "values": {"gap_slope_with_pressure_meV_per_GPa": 8.7, "gap_slope_with_log_volume_eV": -0.71, "least_direct_gap_slope_with_log_volume_eV": -0.77, "log_moment_slope_with_log_volume": 0.16, "hydrostatic_bulk_modulus_GPa": 81.8}, "ground_state": {"method": "r²SCAN", "program": "dft", "energy_above_hull_meV_per_atom": 62, "band_gap_eV": 0.42, "magnetic_order": "antiferromagnetic", "kind_of_order_is_decided_in_this_method": false}, "notes_on_the_results": {"notes": ["With 2% less and more volume (steps of 0.02 in ln V), and the shape and atoms relaxed, in the same magnetic order, the pressure changes by +1.69 and −1.58 GPa, which is a bulk modulus of 81.8 GPa. Each 1% of volume changes a by 0.16% and c by 0.68%.", "The r²SCAN gap changes by +15 meV when squeezed and by −13 meV when stretched, so dE/d ln V is −0.71 eV and dE/dP is 8.7 meV per GPa.", "The least direct gap changes by +17 meV when squeezed and by −14 meV when stretched, so its dE/d ln V is −0.77 eV and its dE/dP is 9.4 meV per GPa.", "The integral of the spin density's size, which is 0.24 μB per atom, changes by −0.34% when squeezed and by +0.32% when stretched, so d ln m/d ln V is 0.16.", "In this method a strain lowers the structure's energy, so it is mechanically unstable, and these results are for it with its symmetry kept.", "A slope of under 1 eV in the volume is within the method's error, so even its sign is unsure.", "The remaining notes are on the crystal's structure and ground state.", "The magnetic order is undecided, since the lowest states are too close to rank with confidence.", "A distortion to a lower symmetry strains the crystal by up to 2.6% and shifts atoms by up to 0.06 Å, which is averaged out in the structure that is given.", "Without a U, the gap in r²SCAN of a compound with moments on an open d shell can be several times too narrow.", "The ground state leaves out spin–orbit coupling, which is strong on Ru, and can change or remove the moments, and with them the order and any gap."]}, "run_times": {"this_property": ["r²SCAN relaxation in a fixed cell, 7 runs (18 atoms, 147 k-points, spin-polarised): from 23 s (4 steps) to 74 s (6 steps) on 16 vCPUs (AMD EPYC), summing to 5.8 min.", "r²SCAN single point with band energies, 3 runs (18 atoms, 147 k-points, spin-polarised): from 26 s to 53 s (both of those: bands at 62 k-points) on 16 vCPUs (AMD EPYC), summing to 1.9 min.", "Together these used 2.0 vCPU-hours."]}}